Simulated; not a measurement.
{"formula": "Tl3(B12H12)Cl", "space_group": "R-3m", "property": "spin–orbit splittings at the band edges", "method": {"name": "r²SCAN with spin–orbit coupling", "program": "dft", "known_error": "In our tests on 11 semiconductors with no atom heavier than tellurium, r²SCAN's split-off energies were typically 5% under the measured ones (in Carrier and Wei, arXiv:cond-mat/0403409), while its gaps are usually too narrow, and its spin splittings have had only one test against measurement (Sakano et al., arXiv:1205.3005)."}, "notes": ["The bands, and so the gap, were made self-consistent with spin–orbit coupling, with no atom moved.", "The crystal has an inversion, which with time reversal keeps every level twofold, so no band's spins are split.", "Coordinates of k are in the reciprocal axes of the conventional cell.", "The remaining notes are on the crystal's structure and ground state.", "Without spin–orbit coupling, the gap in r²SCAN of a halide of Tl or Pb is typically about 10% too narrow.", "With spin–orbit coupling a gap in r²SCAN is usually too narrow, so it needn't be nearer the real one than the gap without."], "values": {"r²SCAN_gap_without_the_coupling_eV": 4.4, "r²SCAN_gap_with_the_coupling_eV": 3.9, "valence_top_at": "zone-boundary point k = (0.5, 0.5, 0)", "conduction_bottom_at": "zone-boundary point k = (0.5, 0.5, 0)", "valence_spin_splitting_meV": 0, "valence_spin_splitting_coefficient_α_eV_Å": 0, "conduction_spin_splitting_meV": 0, "conduction_spin_splitting_coefficient_α_eV_Å": 0}, "structure": {"cell": {"a": 9.954, "c": 11.128}, "sites": [["Tl", "9d", 0.5, 0, 0.5], ["B", "18h", 0.0592, 0.9408, 0.3797], ["B", "18h", 0.0961, 0.9039, 0.5286], ["H", "18h", 0.1009, 0.8991, 0.294], ["H", "18h", 0.1642, 0.8358, 0.5511], ["Cl", "3a", 0, 0, 0]], "relaxed_in": "r²SCAN", "starting_structure": "a guess, made by putting other elements into another crystal's structure, and relaxing or resizing it with learned potentials"}, "ground_state": {"method": "r²SCAN", "program": "dft", "energy_above_hull_meV_per_atom": 2, "magnetic_order": "none"}, "notes_on_the_results": {"notes": ["Without the coupling, neither edge is a threefold level that lies clear of the other bands, so no split-off energy is given."]}, "run_times": {"this_property": ["r²SCAN+SOC single point with band energies (28 atoms, 32 k-points, with a search for the band edges over many further k-points): 15 s on 16 vCPUs (Intel Xeon)."]}}